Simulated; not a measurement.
{"formula": "Li2MnPoO6", "space_group": "Pnn2", "property": "electric field gradients and quadrupole couplings", "method": {"name": "r²SCAN", "program": "dft", "known_error": "In our tests on 74 crystals, none a known magnet or with a U, 83 quadrupole couplings lay typically 10% from the measured ones, but small ones can be far off, and in four salts with nearly degenerate d orbitals Fe's Mössbauer splittings were mostly 1.6 to 3 times too large."}, "notes": ["The gradients are for atoms at rest. Vzz is the tensor's principal value of largest size. A coupling is the size of eQVzz/h, for the isotope's tabulated quadrupole moment Q (Stone, IAEA, INDC(NDS)-0833, 2021). A site's number counts its element's sites in the structure's order.", "Spin–orbit coupling is left out, which can move the gradients at and beside Po. In our tests it moved some heavy elements' by next to nothing, and Bi's in Bi₂Se₃ by over half.", "We haven't compared a gradient at Po with measurement, so the known error doesn't cover it.", "The gradients are those of the magnetic state, whose order, uneven filling of the orbitals or slight distortion can give a site a gradient or an asymmetry that the structure's symmetry forbids. Where it makes a site's atoms differ, the largest is given. An NQR line leaves out the hyperfine field of that order, which would split it.", "The remaining notes are on the crystal's structure and ground state.", "Nearly all the compounds of Po from which the hull is built are copies of like elements' compounds, so a missing competing phase is likelier than usual.", "r²SCAN can choose the wrong magnetic order, or give one to a crystal that really has none."], "caution": "Some of these results are doubtful; see the notes after them.", "values": {"sites": {"Li1": {"Vzz_1e21_V_per_m2": -0.13, "asymmetry": 0.41, "isotope": "7Li", "quadrupole_coupling_size_MHz": 0.126, "highest_NQR_line_MHz": 0.065}, "Li2": {"Vzz_1e21_V_per_m2": -0.065, "asymmetry": 0.32, "isotope": "7Li", "quadrupole_coupling_size_MHz": 0.063, "highest_NQR_line_MHz": 0.032}, "Mn": {"Vzz_1e21_V_per_m2": -2.24, "asymmetry": 0.36, "Vzz_axis": "towards a neighbouring O", "isotope": "55Mn", "quadrupole_coupling_size_MHz": 17.9, "highest_NQR_line_MHz": 5.24}, "Po": {"Vzz_1e21_V_per_m2": -7.38, "asymmetry": 0.31}, "O1": {"Vzz_1e21_V_per_m2": 8.87, "asymmetry": 0.98, "isotope": "17O", "quadrupole_coupling_size_MHz": 5.49, "highest_NQR_line_MHz": 1.46}, "O2": {"Vzz_1e21_V_per_m2": 11.2, "asymmetry": 0.91, "isotope": "17O", "quadrupole_coupling_size_MHz": 6.92, "highest_NQR_line_MHz": 1.86}, "O3": {"Vzz_1e21_V_per_m2": 12.8, "asymmetry": 0.65, "isotope": "17O", "quadrupole_coupling_size_MHz": 7.91, "highest_NQR_line_MHz": 2.22}}}, "structure": {"cell": {"a": 4.888, "b": 5.126, "c": 8.425}, "sites": [["Li", "2a", 0, 0, 0], ["Li", "2b", 0, 0.5, 0.3851], ["Mn", "2a", 0, 0, 0.5958], ["Po", "2b", 0, 0.5, 0.7858], ["O", "4c", 0.2044, 0.3092, 0.6015], ["O", "4c", 0.2081, 0.8424, 0.7619], ["O", "4c", 0.2347, 0.8358, 0.4437]], "relaxed_in": "r²SCAN", "starting_structure": "a guess, made by putting other elements into another crystal's structure, with its cell estimated from like compounds, by learned potentials and a fit to DFT's volumes"}, "ground_state": {"method": "r²SCAN", "program": "dft", "energy_above_hull_meV_per_atom": 97, "magnetic_order": "antiferromagnetic"}, "notes_on_the_results": {"notes": ["By Löwdin's projections, Mn's d orbitals hold 4.99 electrons, and dxy + dx²−y² − (dxz + dyz)/2 − dz² is 0.00, with z along the axis of Vzz. These counts move charge from anions to cations, so they compare only between sites with like neighbours, and to about 0.03 electron. A positive imbalance makes Vzz more positive, but uneven p orbitals, which aren't counted, often outweigh it.", "Where the asymmetry is near 1, Vzz's sign and axis say little.", "The remaining notes are on the crystal's structure and ground state.", "Without a U, the gap in r²SCAN of a compound with moments on an open d shell can be several times too narrow."]}, "run_times": {"this_property": ["r²SCAN single point with electric field gradients (40 atoms, 96 k-points, spin-polarised): 22 s on 16 vCPUs (AMD EPYC).", "r²SCAN single point (40 atoms, 96 k-points, spin-polarised): 58 s on 16 vCPUs (Intel Xeon).", "Together these used 21 vCPU-minutes."]}}